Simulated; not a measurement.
{"formula": "HfZr2Co", "space_group": "Cmcm", "property": "relaxed structure and formation energy", "method": {"name": "r²SCAN", "program": "dft", "known_error": "On magnetic metals in our tests, it missed measured formation enthalpies by 0.08 eV per atom and volumes by 2% on average. Its competing phases and elements may have used any of our builds. Put on one zero, their energies agreed within 0.13 meV per atom in nine of ten, but about one magnetic run in fifty ended in another state."}, "notes": ["A learned potential took the relaxation's first steps, and DFT finished it. No distortion of lower symmetry was looked for, except any that an order of spins or orbitals brings, so the crystal may be unstable against one.", "The values with spin–orbit coupling rest on a further run, with no atom moved and the spins started along c. All the others leave it out.", "The hull is built from a list of measured and predicted phases of these elements, in the same method. Most of those were relaxed by a learned potential and then loosely by DFT, which in a few left the potential's cell as it was.", "In our tests the cohesive energies of 22 transition metals missed by 0.4 eV per atom on average, and a compound carries its elements' errors in proportion.", "The states at the Fermi level are averaged over about 0.1 eV.", "The formation energy is relative to hcp Hf, ω-Zr (lower in r²SCAN than its usual form) and ferromagnetic fcc Co (lower in r²SCAN than its usual form).", "Our list of phases has no other structure of this formula, so none was compared.", "r²SCAN puts the magnetic metals Cr, Fe and Co too low in energy beside many of their compounds, so one that has been made can seem unstable, most of all where that element is among its competing phases. In our tests, the formation energies of CoSb, Co₂P, Zr₂Co, HfCo₂, FeGe, FeSi and Cr₃Si lay about 0.1 to 0.2 eV per atom above measured ones, but those of Pt's alloys with Cr or Fe (CrPt₃, FePt, FePt₃ and Fe₃Pt) lay about as far below.", "r²SCAN can give a metal moments that are too large, or that the real one lacks, and can choose the wrong order."], "values": {"formation_energy_eV_per_atom": -0.145, "energy_above_hull_meV_per_atom": 61, "cohesive_energy_eV_per_atom": 5.76, "band_gap_eV": 0.0, "states_at_fermi_level_per_eV_per_atom": 0.79, "unenhanced_sommerfeld_coefficient_mJ_per_K2_per_mol_of_atoms": 1.86, "density_g_per_cm3": 8.87, "volume_Å3_per_atom": 19.65, "magnetic_order": "antiferromagnetic", "kind_of_order_is_decided_in_this_method": true, "net_moment_μB_per_formula_unit": 0.0, "formation_energy_with_spin_orbit_eV_per_atom": -0.149, "band_gap_with_spin_orbit_eV": 0.0, "states_at_fermi_level_with_spin_orbit_per_eV_per_atom": 0.79, "dimensions_of_bonding": 3, "is_polar": false, "nearest_neighbours_Å": {"Hf–Co": 2.59, "Zr–Co": 2.6}, "neighbours": {"Hf": "3 Co (2 at 2.59 and 1 at 3.31 Å, the nearest two 76° apart), 2 Hf at 3.18 Å and 10 Zr (4 at 3.28, 4 at 3.32 and 2 at 3.55 Å)", "Zr": "3 Co (2 at 2.60 and 1 at 3.20 Å, the nearest two 75° apart), 5 Zr (1 at 3.01, 2 at 3.16 and 2 at 3.18 Å) and 5 Hf (2 at 3.28, 2 at 3.32 and 1 at 3.55 Å)", "Co": "3 Hf (2 at 2.59 and 1 at 3.31 Å), 6 Zr (4 at 2.60 and 2 at 3.20 Å) and 2 Co at 3.18 Å"}, "lowest_mixture_of_other_formulas": [{"formula": "HfCo", "space_group": "Pm-3m", "share_of_atoms": 0.5, "formation_energy_eV_per_atom": -0.412, "structure_is_from": "the Materials Project"}, {"formula": "Zr", "share_of_atoms": 0.5}], "energy_above_that_mixture_meV_per_atom": 61}, "structure": {"cell": {"a": 3.18, "b": 10.717, "c": 9.222}, "sites": [["Hf", "4c", 0, 0.0826, 0.25], ["Zr", "8f", 0, 0.368, 0.0554], ["Co", "4c", 0, 0.7737, 0.25]], "relaxed_in": "r²SCAN", "before_relaxation": {"source": "a calculated one from the Alexandria database", "space_group": "Cmcm", "cell": {"a": 3.233, "b": 10.613, "c": 9.133}, "sites": [["Hf", "4c", 0, 0.0849, 0.25], ["Zr", "8f", 0, 0.3668, 0.0544], ["Co", "4c", 0, 0.7755, 0.25]]}}, "notes_on_the_results": {"notes": ["The relaxed crystal is itself among the listed phases, one from Alexandria."]}, "run_times": {"relaxation_and_ground_state": ["The learned potential PET-OMat, first guess at the structure, which DFT may not use (8 atoms): 10 s on 4 vCPUs (AMD EPYC).", "r²SCAN single point, 7 runs (8 atoms): from 21 s (192 k-points, light settings) to 52 s (192 k-points, spin-polarised, light settings) on 4 vCPUs (Intel Xeon), summing to 4.4 min.", "r²SCAN single point, 7 runs (spin-polarised): from 23 s to 45 s (both of those: 16 atoms, 96 k-points, light settings) on 16 vCPUs (Intel Xeon), summing to 4.4 min.", "r²SCAN relaxation, 3 runs: from 19 s (8 atoms, 288 k-points, 7 steps) to 84 s (8 atoms, 288 k-points, spin-polarised, 12 steps) on 16 vCPUs (Intel Xeon), summing to 2.9 min.", "r²SCAN single point, 7 runs (spin-polarised, light settings): from 2.1 min to 7.4 min (both of those: 16 atoms, 96 k-points) on 16 vCPUs (Intel Xeon), summing to 32 min.", "r²SCAN single point (8 atoms, 192 k-points, spin-polarised, light settings): 7.0 min on 4 vCPUs (Intel Xeon).", "r²SCAN single point with band energies (16 atoms, 288 k-points, bands at 165 k-points, spin-polarised): 2.4 min on 16 vCPUs (Intel Xeon).", "r²SCAN single point with density of states (16 atoms, 72 k-points, 576-point k-mesh for the density of states, spin-polarised): 38 s on 16 vCPUs (Intel Xeon).", "r²SCAN+SOC single point with density of states (16 atoms, 72 k-points, 576-point k-mesh for the density of states): 2.3 min on 16 vCPUs (Intel Xeon).", "Together these used 13 vCPU-hours."]}}